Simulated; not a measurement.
{"formula": "SnC2O4", "space_group": "C2/c", "property": "band gap", "method": {"name": "HSE06, without phonons or spin–orbit coupling, but for the values that name the coupling", "program": "dft", "known_error": "In our tests on 150 semiconductors to which it gave 1 to 4 eV, HSE06 missed the measured gap by 0.3 eV on average, and was up to about 1 eV too narrow in ionic ones."}, "notes": ["HSE06's band edges were sought on its k-mesh, at points where the ground state's bands lie at or near their edges, and where its own levels pointed to a narrower gap. So a place that symmetry doesn't fix is usually taken from those bands, and is only rough.", "The change that spin–orbit coupling makes to the gap is from HSE06 made self-consistent with it.", "Coordinates of k are in the reciprocal axes of the conventional cell."], "values": {"band_gap_eV": 3.82, "gap_type": "indirect, but nearly direct", "valence_top_at": "near k = (0.82, 0, −0.15)", "conduction_bottom_at": "near k = (1, 0.28, 0)", "least_direct_gap_eV": 3.84, "least_direct_gap_at": "near k = (1, 0.28, 0)", "band_gap_with_spin_orbit_eV": 3.82, "least_direct_gap_with_spin_orbit_eV": 3.83}, "structure": {"cell": {"a": 10.261, "b": 5.421, "c": 8.166, "beta": 124.76}, "sites": [["Sn", "4e", 0, 0.1245, 0.25], ["C", "8f", 0.1975, 0.2979, 0.0327], ["O", "8f", 0.066, 0.1904, 0.9596], ["O", "8f", 0.2481, 0.4735, 0.152]], "relaxed_in": "r²SCAN+rVV10", "starting_structure": "a calculated one from the Materials Project"}, "ground_state": {"method": "r²SCAN+rVV10", "program": "dft", "energy_above_hull_meV_per_atom": 170, "band_gap_eV": 2.83, "band_gap_with_spin_orbit_eV": 2.83, "magnetic_order": "none"}, "run_times": {"this_property": ["HSE06 single point with band energies, 2 runs (14 atoms): 18 s (18 k-points, bands at 2 k-points) and 2.4 min (60 k-points, bands at 3 k-points) on 16 vCPUs.", "HSE06+SOC single point with band energies (14 atoms, 18 k-points, bands at 2 k-points): 1.7 min on 16 vCPUs (Intel Xeon).", "Together these used 71 vCPU-minutes."]}}